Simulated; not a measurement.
{"formula": "LaWFe11", "space_group": "Imm2", "property": "plasma frequency and Fermi velocity", "method": {"name": "r²SCAN", "program": "The DFT code and BoltzTraP2 26.3.1", "known_error": "In our tests on 28 metals, its plasma frequencies missed the measured ones by 13% in the median and were mostly too high, most of all in the magnets Fe and FeSn, at 1.7 and 2.6 times the measured."}, "notes": ["BoltzTraP2 interpolated the bands from 1408 irreducible k-points. The sums over the Fermi surface are at 300 K, without spin–orbit coupling. The plasma frequency is Drude's, unscreened. All electrons are taken to have one mean free path λ, which isn't calculated. Correlations that make electrons heavier are left out.", "These are the figures of the magnetic order that is given, and can change much with that order.", "The remaining notes are on the crystal's structure and ground state.", "r²SCAN puts the magnetic metals Cr, Fe and Co too low in energy beside many of their compounds, so one that has been made can seem unstable, most of all where that element is among its competing phases.", "The magnetic orders were compared without spin–orbit coupling, which is strong on W, and can change which is lowest.", "r²SCAN can give a metal moments that are too large, or that the real one lacks, and can choose the wrong order."], "structure": {"cell": {"a": 4.777, "b": 8.656, "c": 8.705}, "sites": [["La", "2a", 0, 0, 0], ["W", "2a", 0, 0, 0.3716], ["Fe", "2a", 0, 0, 0.6486], ["Fe", "2b", 0, 0.5, 0.267], ["Fe", "2b", 0, 0.5, 0.7436], ["Fe", "4d", 0, 0.2739, 0.5099], ["Fe", "4d", 0, 0.3587, 0.0086], ["Fe", "8e", 0.2489, 0.2494, 0.7566]], "relaxed_in": "r²SCAN", "starting_structure": "a guess, made by putting other elements into another crystal's structure, and relaxing or resizing it with learned potentials"}, "values": {"plasma_frequency_eV": 2.25, "rms_fermi_velocity_1e5_m_per_s": 2.03, "resistivity_times_mean_free_path_1e-16_ohm_m2": 22.1, "lowest_plasma_frequency_eV": 1.98, "highest_plasma_frequency_eV": 2.51, "resistivity_times_mean_free_path_along_best_axis_1e-16_ohm_m2": 18.4, "resistivity_times_mean_free_path_along_worst_axis_1e-16_ohm_m2": 27.1, "spin_polarisation_of_current_percent": 21}, "ground_state": {"method": "r²SCAN", "program": "dft", "energy_above_hull_meV_per_atom": 117, "magnetic_order": "ferrimagnetic"}, "notes_on_the_results": {"notes": ["The plasma frequency is 2.51 eV along a, 2.22 along c and 1.98 along b, with a root mean square of 2.25.", "The resistivity times λ is 18.4 × 10⁻¹⁶ Ω m² along a, 22.3 along c and 27.1 along b, with a harmonic mean of 22.1.", "The mean plasma frequency is 1.75 eV for the majority spin and 1.41 eV for the minority spin, which add in squares. In these sums the two spins have 0.30 and 0.35 states per eV and atom, with root-mean-square velocities of 2.31 and 1.74 × 10⁵ m/s. With one relaxation time, the current's spin polarisation is 21%, in favour of the majority spin."]}, "run_times": {"this_property": ["r²SCAN single point with band energies, 12 runs (13 atoms, 540 k-points, spin-polarised): from 55 s (bands at 282 k-points) to 97 s (bands at 320 k-points) on 16 vCPUs (AMD EPYC), summing to 16 min.", "BoltzTraP2, band interpolation and Boltzmann transport, 4 runs (13 atoms, 15 bands): from 5 s (89 irreducible k-points) to 17 s (1,408 irreducible k-points) on 4 vCPUs (Intel Xeon), summing to 36 s.", "Together these used 4.2 vCPU-hours."]}}